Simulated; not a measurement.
{"formula": "Sr2MnTiO5", "space_group": "Ima2", "property": "magnetic ordering temperature, exchange couplings and magnons", "method": {"name": "r²SCAN linear response, with a classical Monte Carlo", "program": "The DFT code and UppASD 6.0.2"}, "notes": ["The spins are turned slightly, with all the electrons free to relax, and the energy is mapped on E = −Σ J e·e over pairs of unit vectors, so a positive J favours parallel spins.", "The response leaves out the U with which the crystal was relaxed.", "The Curie–Weiss temperature is much rougher than an ordering temperature, and can have the wrong sign where couplings compete.", "A coupling's neighbours are the number of such pairs that an atom of its first site has, on average.", "With the same couplings, quantum spins S would have mean-field and Curie–Weiss temperatures (S + 1)/S times as large as these classical ones.", "The remaining notes are on the crystal's structure and ground state.", "In our tests on oxides of divalent Mn or Ni, the gap in r²SCAN with a U was mostly too narrow, by up to 1.8 eV.", "r²SCAN+U can choose the wrong magnetic order, or give one to a crystal that really has none."], "caution": "Some of these results are doubtful; see the notes after them.", "structure": {"cell": {"a": 15.899, "b": 5.599, "c": 5.548}, "sites": [["Sr", "8c", 0.113, 0.0101, 0], ["Mn", "4b", 0.25, 0.5572, 0.028], ["Ti", "4a", 0, 0, 0.4986], ["O", "4b", 0.25, 0.6088, 0.3879], ["O", "8c", 0.0069, 0.7464, 0.2439], ["O", "8c", 0.1241, 0.0329, 0.4828]], "relaxed_in": "r²SCAN+U (U = 1.7 eV on Mn and 1.4 eV on Ti)", "starting_structure": "a calculated one from the Materials Project"}, "values": {"neel_temperature_K": null, "mean_field_temperature_K": 204, "curie_weiss_temperature_K": -272, "model_keeps_the_order": true, "magnon_bandwidth_meV": 19, "fastest_magnon_speed_km_per_s": 7.6, "mean_spins_with_what_they_induce_μB": {"Mn": 4.94}, "chief_couplings": [{"pair": "Mn–Mn", "distance_Å": 3.52, "neighbours": 2, "spins": "opposed", "J_meV": -27.9}, {"pair": "Mn–Mn", "distance_Å": 4.42, "neighbours": 2, "spins": "parallel", "J_meV": -1.5}, {"pair": "Mn–Mn", "distance_Å": 5.55, "neighbours": 2, "spins": "parallel", "J_meV": -2.7}, {"pair": "Mn–Mn", "distance_Å": 5.6, "neighbours": 2, "spins": "opposed", "J_meV": -2.6}, {"pair": "Mn–Mn", "distance_Å": 8.87, "neighbours": 8, "spins": "half opposed", "J_meV": {"from": -0.13, "to": -0.07}}]}, "ground_state": {"method": "r²SCAN+U", "program": "dft", "energy_above_hull_meV_per_atom": 42, "magnetic_order": "antiferromagnetic"}, "notes_on_the_results": {"notes": ["In this calculation it is an insulator.", "All of one atom's couplings add up to: Mn +52.7 meV. In such a sum each counts as positive where it favours this order. The model fades them out between 7 and 14 Å, and each sum is of the faded ones, though the chief couplings are given whole. In the model, parallel spins lie 62 meV per spin above this order, with the structure held.", "This order isn't quite stable in the model, but cooling it in UppASD finds nothing that is lower by a thousandth of its energy.", "In a classical Monte Carlo (UppASD) it orders at 26 K, against 204 K in mean field. In two directions or three the order has next to no stiffness against a slow twist, since its couplings are weak there, or cancel. The Monte Carlo's figure then rests on what little holds the order together, and on the shape of the sample that was simulated, so it isn't given as a value. Whether and where the real crystal orders would also depend on quantum fluctuations and on the anisotropy, which is left out.", "The magnons are from linear spin-wave theory without anisotropy. The long waves' speed in the slowest direction couldn't be settled.", "The response is on a k-mesh of 60 points, with a smearing of 0.05 eV.", "For Cr, Mn, Fe and Ni, r²SCAN's couplings are usually too strong (judging by Alaei et al., arXiv:2504.15764). Classical spins order too low, which partly hides that in the temperature."]}, "run_times": {"this_property": ["r²SCAN single point (36 atoms, 36 k-points, spin-polarised, light settings): 20 s on 16 vCPUs (AMD EPYC).", "r²SCAN single point with exchange couplings (36 atoms, 60 k-points, spin-polarised): 10 min on 16 vCPUs (Intel Xeon).", "UppASD, classical Heisenberg Monte Carlo temperature scan with the model's ground state and spin waves (4 spins and 172 couplings per cell, supercells of some thousands of spins): 2.8 min on 2 vCPUs (AMD EPYC).", "Together these used 2.9 vCPU-hours."]}}